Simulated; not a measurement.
{"formula": "Bi12SiO20", "space_group": "I23", "property": "doping limits", "method": {"name": "r²SCAN supercells of the charged native defects, at one k-point, corrected for their size, and set against HSE06's band edges", "program": "VASP 6.6.1, with our DFT code for the band edges and the permittivity, and pydefect 0.10.1 for the correction", "known_error": "Where two crystals' limits differed by 0.75 eV or more, the one with the lower value had reached the higher measured carrier density in 26 of 26 p-type pairs, mostly against three oxides, and 36 of 47 n-type ones, and in wide gaps the limits can be too hopeful by 0.7 eV or more."}, "notes": ["A limit is the Fermi level at which the first of these native defects costs nothing, and says nothing of whether a dopant dissolves or is shallow.", "The remaining notes are on the crystal's structure and ground state.", "With spin–orbit coupling a gap in r²SCAN is usually too narrow, so it needn't be nearer the real one than the gap without."], "caution": "Some of these results are doubtful; see the notes after them.", "structure": {"cell": {"a": 10.147}, "sites": [["Bi", "24f", 0.0162, 0.1759, 0.3178], ["Si", "2a", 0, 0, 0], ["O", "8c", 0.1972, 0.1972, 0.1972], ["O", "8c", 0.4061, 0.4061, 0.4061], ["O", "24f", 0.0136, 0.3667, 0.7503]], "relaxed_in": "r²SCAN", "starting_structure": "a measured one from the Crystallography Open Database"}, "values": {"host_band_gap_eV": 3.61, "p_type_limit_above_valence_band_eV": null, "n_type_limit_below_conduction_band_eV": 0.76, "growth_for_these_limits": "the best for each doping"}, "ground_state": {"method": "r²SCAN", "program": "our DFT code", "energy_above_hull_meV_per_atom": 0, "magnetic_order": "none"}, "notes_on_the_results": {"notes": ["The limits are from vacancies of Bi, Si and O; the vacancy of a whole SiO₄ ion; interstitial Bi, Si and O; the antisites O on Si, O on Bi, Si on O, Si on Bi and Bi on O. Net charges are in brackets, with any spin. With its electrons paired, each is taken at its usual charges, or, if it has none, at growing charges of both signs, up to one that is too great for it, and beyond 4 only as far as its ions' full charges lead. Unpaired electrons are tried where one of those states has a level for them. A listed state needn't be the defect's stable one anywhere in the gap, and at a high charge may include carriers that the host traps beside it. No molecular ion was calculated as an interstitial. The supercell has 66 atoms, and its images lie 10.1 Å apart. There, at one mean-value k-point, away from Γ, VASP relaxed 119 defect structures with PBEsol, and then, with r²SCAN, each defect's best at each charge that it held. A relaxation stops, often at its first step in the second functional, once it is predicted to gain under 4 meV more in the first or 8 meV in the second, and that gain is counted. One that runs out of steps may have up to 50 meV left. The size correction (after Kumagai and Oba) uses a static permittivity of 42.", "Aligned by the mean electrostatic potential, HSE06's valence-band top lies 0.53 eV below r²SCAN's, and its conduction-band bottom 0.20 eV above r²SCAN's, whose gap is 2.88 eV with the supercell's settings. These values leave out spin–orbit coupling, which narrows the ground state's gap by 0.35 eV. The chemical potentials are bounded by the crystal's competing phases, calculated in our DFT code with r²SCAN at 0 K, and by O₂ at 1000 K and 1 bar, with free energies from CODATA and the NIST-JANAF tables. Any lower form of its own formula is ignored.", "p-type limit: not settled, since the whole cell rearranged around one form of Bi on O (5+), which might pin first. The structures that did settle put it at 1.16 eV or more, counted from the valence-band top into the gap. With the Fermi level at that value, the SiO₄ vacancy (4+) costs nothing. This is with chemical potentials, counted from the elements at 0 K, of −1.60 eV for Bi, −7.27 eV for Si and −1.10 eV for O, in equilibrium with O₂ gas at 1000 K and 1 bar and solid Bi₄Si₃O₁₂ from the Materials Project.", "In that growth, with the Fermi level at the valence-band top, the formation energies, in the order in which the donors would pin it, are −4.65 eV for the SiO₄ vacancy (4+), −2.21 eV for the O vacancy (2+), −5.99 eV for Si on O (6+), −2.77 eV for interstitial Si (4+), −2.03 eV for the SiO₄ vacancy (3+, spin 1/2), −3.19 eV for Bi on O (5+), −1.59 eV for interstitial Bi (3+), −2.60 eV for interstitial Si (5+, spin 1/2), −1.80 eV for Bi on O (4+, spin 1/2), −0.91 eV for Si on O (5+, spin 1/2), −0.52 eV for Bi on O (3+), 0.06 eV for Si on Bi (+), 0.27 eV for Si on O (4+), 1.29 eV for interstitial Bi (2+, spin 1/2), 4.30 eV for O on Si (4+), 3.44 eV for Si on O (3+, spin 1/2), 3.53 eV for O on Si (3+, spin 1/2), 2.47 eV for Bi on O (2+, spin 1/2), 4.74 eV for O on Si (2+), 5.31 eV for Si on O (2+), 4.84 eV for Bi on O (+), 5.63 eV for O on Bi (+) and 5.66 eV for O on Si (+, spin 1/2). Where a defect costs more at a greater charge, by these energies it never takes that charge with the Fermi level in the gap. Around the SiO₄ vacancy (4+), its 12 nearest Bi (at first 3.69 Å away) move about 0.1 Å outwards, counted from where the ion's middle was.", "n-type limit: 0.76 eV, counted from the conduction-band bottom into the gap. With the Fermi level there, the Si vacancy (4−) costs nothing. This is in the growth that favours n-type doping most, with chemical potentials, counted from the elements at 0 K, of 0.00 eV for Bi, −5.14 eV for Si and −2.17 eV for O, in equilibrium with elemental Bi and solid Bi₄Si₃O₁₂ from the Materials Project.", "In that growth, with the Fermi level at the conduction-band bottom, the formation energies, in the order in which the acceptors would pin it, are −3.02 eV for the Si vacancy (4−), −4.30 eV for O on Si (6−), −1.95 eV for the Bi vacancy (3−), −0.94 eV for interstitial O (2−), −2.20 eV for O on Bi (5−), −0.42 eV for O on Bi (4−, spin 1/2), 0.15 eV for O on Si (4−), 0.86 eV for O on Bi (3−), 2.10 eV for O on Si (3−, spin 1/2), 3.54 eV for Bi on O (4−, spin 1/2), 3.45 eV for Bi on O (3−), 1.25 eV for interstitial O (−, spin 1/2), 6.80 eV for Si on O (5−, spin 1/2), 3.16 eV for O on Bi (2−, spin 1/2), 6.77 eV for Si on O (4−), 3.52 eV for Bi on O (2−, spin 1/2), 4.37 eV for O on Si (2−), 6.86 eV for Si on O (3−, spin 1/2), 3.42 eV for Bi on O (−), 6.93 eV for Si on O (2−), 5.40 eV for O on Bi (−), 6.28 eV for O on Si (−, spin 1/2) and 8.63 eV for Si on O (−, spin 1/2). Where a defect costs more at a greater charge, by these energies it never takes that charge with the Fermi level in the gap. Around the Si vacancy (4−), its 4 nearest O (at first 1.65 Å away) move about 0.75 Å outwards.", "HSE06 often falls short in a gap this wide. DD-RSH-CAM, a hybrid whose exact exchange follows the crystal's screening in r²SCAN, puts the band edges 4.3 eV apart, by our DFT code and without spin–orbit coupling. In oxides that is often 0.5 eV or more too wide. With its edges in place of HSE06's, the same defects would give an n-type limit of 0.97 eV. In our tests on four oxides and nitrides, published n-type limits lay within about 0.2 eV of DD-RSH-CAM's, and three p-type ones between the two hybrids'.", "Interstitial Bi (5+), interstitial Bi (4+), O on Bi (3+) and O on Bi (2+) are left out, since each doesn't hold that charge here, and takes electrons from the valence band or from distant atoms. Whether a defect holds a charge was tested only in PBEsol or r²SCAN, so a state that is left out might be held with the Fermi level between r²SCAN's band edge and HSE06's. A hole or an electron in a wide orbital that is made of a band's own states is taken to move with that band's edge from r²SCAN to HSE06. The formation energies above include that change, which is 0.53 eV for interstitial Si (5+, spin 1/2), 1.05 eV for O on Si (4+), 1.05 eV for O on Bi (+), 0.40 eV for Si on O (4−), 0.20 eV for Si on O (3−, spin 1/2), 0.40 eV for Si on O (5−, spin 1/2), 0.40 eV for Bi on O (3−), 0.20 eV for Bi on O (2−, spin 1/2) and 0.40 eV for Bi on O (4−, spin 1/2).", "The remaining notes are on the crystal's structure and ground state.", "The ground state's band edges weren't searched for again with spin–orbit coupling, so its gap with that may be too wide.", "Without spin–orbit coupling, a wide gap in r²SCAN of an oxide of Bi is typically within about 10% of the measured edge of absorption."]}, "run_times": {"this_property": ["Our DFT code, r²SCAN single point (33 atoms, 5×5×5 k-mesh): 23 s on 16 vCPUs (AMD EPYC).", "Our DFT code, HSE06 single point with band energies (33 atoms, 3×3×3 k-mesh, bands at 2 k-points): 2.2 min on 16 vCPUs (AMD EPYC).", "Our DFT code, r²SCAN single point with band energies (33 atoms, 32 k-points, bands at 4 k-points): 27 s on 4 vCPUs (AMD EPYC).", "Our DFT code, r²SCAN DFPT Γ-point phonons, permittivity and Born charges with their ground state (33 atoms, 3×3×3 k-mesh, further k-points of its own for the field's response): 2.7 min on 16 vCPUs (AMD EPYC).", "pydefect, finite-size charge corrections, 167 runs: 2 to 4 s each on 4 vCPUs, summing to 6.8 min.", "Our DFT code, r²SCAN DFPT permittivity and Born charges with their ground state (33 atoms, 3×3×3 k-mesh, further k-points of its own for the field's response): 54 s on 16 vCPUs (AMD EPYC).", "Our DFT code, RPA@r²SCAN dielectric matrix at one q-point with its ground state (33 atoms, 1 k-point, 2,179 empty bands, 100 eV screening cutoff): 66 s on 16 vCPUs (AMD EPYC).", "Our DFT code, DD-RSH-CAM single point (33 atoms, 3×3×3 k-mesh): 83 s on 16 vCPUs (AMD EPYC).", "Our DFT code, DD-RSH-CAM's screened stand-in single point with band energies (33 atoms, 3×3×3 k-mesh, bands at 2 k-points): 2.9 min on 16 vCPUs (AMD EPYC).", "Its runs, timed or not, include those on the perfect crystal, and any on an element, but not those behind its hull of competing phases."]}}